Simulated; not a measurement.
{"material": "amorphous Al₀.₈Si₀.₂O₀.₆₄N₀.₆₄ on InGaAs₂", "family": "amorphous insulators on silicon, germanium and other cubic channels", "design": {"channel": "InGaAs2", "host": "Al", "guest": "Si", "share": 0.2, "nitrogen": 0.5}, "what": "one periodic stack of amorphous Al₀.₈Si₀.₂O₀.₆₄N₀.₆₄ and InGaAs₂(001), with two interfaces", "formula": "Al64Ga24In24As40N56O56Si16", "method": "A stack is periodic, with two abrupt interfaces on InGaAs₂(001), and has no native oxide, interlayer, hydrogen or fixed charge. Both of the channel's faces end in Ga and In. The insulator has just enough extra anions to take the electrons of the faces' cut bonds. The channel is an unstrained, ordered cell of eight atoms, and not a random alloy. The insulator was melted and quenched between the faces by the learned potential PET-MAD, with every mass set to 25 u, under restraints that keep the channel whole, its back bonds free of anions, the anions apart and the film unpolarised. Then r²SCAN relaxed it for up to about eight steps at one k-point, with the channel's inner planes held, and lined up the two sides by the potentials at their atoms. The insulator's edges are medians over 6 cells of the glass alone, which PET-MAD quenched and r²SCAN relaxed. They are from PBE0 with 1/ε∞ of exact exchange, in one snapshot of PET-MAD's zero-point and 300 K vibrations. The channel's edges are HSE06's at r²SCAN's lattice, with the valence edge raised as spin–orbit coupling raises r²SCAN's. The code is our DFT code, but for the channel's lattice and spin–orbit shift and the glass's ε∞, which are VASP's.", "check_against_measurements": {"summary": "This method failed its check, against internal photoemission from one group on 12 channels and photoemission from seven groups on silicon. Between channels, a change in the insulator's conduction edge over the channel's valence edge was 0.68 eV off (root mean square), where 0.5 was allowed and predicting no change gives 0.70. A change of insulator was 0.69 eV off for electrons, against 0.64, and 0.87 for holes, against 0.92. Without silica, both were about twice as far off as predicting no change. Against internal photoemission, the conduction edges of insulators other than silica lay 0.5 eV too low on silicon, on average, and 0.5 eV too high on germanium. Barriers for holes were 0.7 eV too high on average, and Al₂O₃'s and HfO₂'s on silicon 0.9 to 2.3 eV too high. Nine of the alloy channels weren't compared, SiGe among them. The channel's gap, which the barrier for electrons subtracts, is unchecked, as are the density, the permittivity and the bonds.", "properties": {}}, "caveats": ["The potential feels no long-range field, and it sets where the ions near the interface end up, and so the interface's dipole. Melting eight pairs again in r²SCAN moved their mean barriers by up to 0.7 eV, and the standard errors leave that out.", "A stack has a gap if r²SCAN gives it over 0.3 eV at its one k-point. The others are averaged in, and the mean is unsound if they are the majority.", "By our own rule, a cell is partly crystallised if its cations' strongest Bragg peak is over half a perfect crystal's. Glassy ones have 0.15 to 0.4 of it, and some lie between.", "The hybrid's gaps of these glasses can miss those of real films by about 2 eV either way. Silica's is 9.9 eV against a measured 8.9 (Afanas'ev and Stesmans, 2000)."], "against_photoemission": "This very pair wasn't compared. In the check's Al₂O₃ on InGaAs₂, the insulator's conduction edge over the channel's valence edge is 0.27 eV below one group's measured value, and the barrier for holes is 1.33 eV above what follows from that group's gap of the insulator. Nitrogen moves the valence edge, and this design may miss by another amount.", "this_stack": {"electron_barrier_ev": 2.983, "hole_barrier_ev": 1.611, "r2scan_gap_at_one_k_point_ev": 0.048}, "mean_of_all_stacks": {"electron_barrier_ev": 2.698, "hole_barrier_ev": 1.896, "percent_with_a_gap": 70.0}, "partly_crystallised": false, "strongest_bragg_peak_of_the_cations": 0.219, "mean_atom_of_the_channel_faces": {"bonds_to_insulator_anions": 1.938, "bonds_to_insulator_cations": 0.625, "bonds_along_the_face": 0.0, "share_with_under_four_bonds": 0.062}, "largest_force_left_ev_angstrom": 0.11, "quench_ps": 13.8, "structure_from_learned_potential": {"lattice_angstrom": [[11.782, 0.0, 0.0], [0.0, 11.782, 0.0], [0.0, 0.0, 33.324]], "sites_fractional": [["Ga", 0.9772, 0.997, 0.4567], ["In", 0.2538, 0.2748, 0.4448], ["Ga", 0.9929, 0.5809, 0.4656], ["In", 0.2397, 0.7583, 0.4199], ["Ga", 0.5361, 0.0424, 0.4371], ["In", 0.7472, 0.2511, 0.4385], ["Ga", 0.5304, 0.5431, 0.4488], ["In", 0.7294, 0.7383, 0.4379], ["As", 0.1081, 0.3863, 0.4004], ["As", 0.3875, 0.1422, 0.4009], ["As", 0.0972, 0.8983, 0.3943], ["As", 0.4007, 0.6286, 0.3964], ["As", 0.6133, 0.3871, 0.3982], ["As", 0.8972, 0.1352, 0.3987], ["As", 0.6155, 0.8825, 0.3928], ["As", 0.8926, 0.6297, 0.4007], ["Ga", 0.0097, 0.2568, 0.3544], ["In", 0.2549, 0.0084, 0.3542], ["Ga", 0.0012, 0.7528, 0.3531], ["In", 0.2509, 0.4943, 0.3553], ["Ga", 0.507, 0.261, 0.3536], ["In", 0.7614, 0.0097, 0.3544], ["Ga", 0.5052, 0.7557, 0.3511], ["In", 0.7558, 0.5002, 0.3552], ["As", 0.1151, 0.125, 0.3093], ["As", 0.385, 0.375, 0.3093], ["As", 0.1151, 0.625, 0.3093], ["As", 0.385, 0.875, 0.3093], ["As", 0.6151, 0.125, 0.3093], ["As", 0.885, 0.375, 0.3093], ["As", 0.6151, 0.625, 0.3093], ["As", 0.885, 0.875, 0.3093], ["Ga", 0.0, 0.0, 0.2652], ["In", 0.25, 0.25, 0.2652], ["Ga", 0.0, 0.5, 0.2652], ["In", 0.25, 0.75, 0.2652], ["Ga", 0.5, 0.0, 0.2652], ["In", 0.75, 0.25, 0.2652], ["Ga", 0.5, 0.5, 0.2652], ["In", 0.75, 0.75, 0.2652], ["As", 0.1151, 0.375, 0.221], ["As", 0.385, 0.125, 0.221], ["As", 0.1151, 0.875, 0.221], ["As", 0.385, 0.625, 0.221], ["As", 0.6151, 0.375, 0.221], ["As", 0.885, 0.125, 0.221], ["As", 0.6151, 0.875, 0.221], ["As", 0.885, 0.625, 0.221], ["Ga", 0.0, 0.25, 0.1768], ["In", 0.25, 0.0, 0.1768], ["Ga", 0.0, 0.75, 0.1768], ["In", 0.25, 0.5, 0.1768], ["Ga", 0.5, 0.25, 0.1768], ["In", 0.75, 0.0, 0.1768], ["Ga", 0.5, 0.75, 0.1768], ["In", 0.75, 0.5, 0.1768], ["As", 0.1151, 0.125, 0.1326], ["As", 0.385, 0.375, 0.1326], ["As", 0.1151, 0.625, 0.1326], ["As", 0.385, 0.875, 0.1326], ["As", 0.6151, 0.125, 0.1326], ["As", 0.885, 0.375, 0.1326], ["As", 0.6151, 0.625, 0.1326], ["As", 0.885, 0.875, 0.1326], ["Ga", 0.0004, 0.0022, 0.0908], ["In", 0.259, 0.2411, 0.092], ["Ga", 0.9972, 0.5026, 0.0902], ["In", 0.2551, 0.7435, 0.0891], ["Ga", 0.5087, 0.9996, 0.0881], ["In", 0.7521, 0.2483, 0.0867], ["Ga", 0.4989, 0.5067, 0.087], ["In", 0.7529, 0.7487, 0.0867], ["As", 0.1271, 0.377, 0.0528], ["As", 0.4059, 0.1436, 0.0464], ["As", 0.1299, 0.8856, 0.0494], ["As", 0.3847, 0.6314, 0.0383], ["As", 0.6231, 0.3914, 0.0406], ["As", 0.8873, 0.1159, 0.0439], ["As", 0.626, 0.8834, 0.042], ["As", 0.8978, 0.627, 0.0421], ["Ga", 0.0423, 0.2266, 0.0146], ["In", 0.2847, 0.9992, 0.0087], ["Ga", 0.9953, 0.7918, 0.0063], ["In", 0.2545, 0.4797, 0.0017], ["Ga", 0.4835, 0.2968, 0.9982], ["In", 0.7726, 0.9836, 0.9903], ["Ga", 0.498, 0.7747, 0.9971], ["In", 0.7484, 0.5247, 0.9948], ["O", 0.7823, 0.1241, 0.95], ["O", 0.4974, 0.1992, 0.9526], ["Al", 0.8021, 0.6291, 0.6799], ["Al", 0.2878, 0.9867, 0.8004], ["O", 0.6394, 0.0812, 0.7906], ["N", 0.7529, 0.3319, 0.4975], ["O", 0.857, 0.5038, 0.7114], ["N", 0.1979, 0.0136, 0.6857], ["Al", 0.455, 0.8804, 0.5914], ["Al", 0.6247, 0.6583, 0.6251], ["Al", 0.9703, 0.7016, 0.7941], ["N", 0.0188, 0.049, 0.9225], ["N", 0.271, 0.2768, 0.8371], ["Al", 0.5084, 0.1424, 0.7891], ["Al", 0.3601, 0.2425, 0.9335], ["O", 0.7604, 0.7868, 0.8094], ["Al", 0.2051, 0.0992, 0.5284], ["Si", 0.5997, 0.3111, 0.5785], ["Al", 0.8183, 0.2983, 0.6066], ["Al", 0.7569, 0.47, 0.9136], ["Al", 0.8691, 0.4334, 0.5175], ["Al", 0.7023, 0.9574, 0.6742], ["N", 0.6522, 0.4448, 0.5638], ["N", 0.9673, 0.6608, 0.676], ["O", 0.8614, 0.405, 0.9508], ["O", 0.1368, 0.2033, 0.6421], ["O", 0.1193, 0.5228, 0.9618], ["Al", 0.0122, 0.7158, 0.6281], ["Al", 0.0163, 0.9632, 0.7811], ["Al", 0.8597, 0.8711, 0.8455], ["O", 0.2791, 0.052, 0.851], ["Si", 0.4595, 0.0344, 0.6445], ["Al", 0.6664, 0.0599, 0.5871], ["Al", 0.7886, 0.8077, 0.6019], ["Al", 0.5741, 0.2716, 0.9114], ["Al", 0.7175, 0.0703, 0.9013], ["O", 0.795, 0.2855, 0.7426], ["N", 0.6613, 0.1022, 0.4651], ["O", 0.344, 0.4576, 0.5586], ["Al", 0.0175, 0.8912, 0.9248], ["N", 0.9343, 0.2018, 0.6189], ["N", 0.1628, 0.0068, 0.7684], ["Al", 0.2272, 0.7117, 0.5007], ["O", 0.0018, 0.4207, 0.4907], ["N", 0.362, 0.3754, 0.9661], ["Al", 0.8364, 0.7303, 0.9382], ["Al", 0.2339, 0.4032, 0.6928], ["O", 0.3113, 0.6343, 0.6157], ["O", 0.154, 0.8841, 0.8926], ["Al", 0.4787, 0.8335, 0.6676], ["Si", 0.0165, 0.2709, 0.6547], ["Al", 0.6777, 0.1881, 0.519], ["O", 0.0992, 0.2445, 0.7754], ["O", 0.4222, 0.9263, 0.8975], ["Al", 0.7767, 0.0921, 0.8082], ["Al", 0.9917, 0.5054, 0.6869], ["Al", 0.9583, 0.1126, 0.8756], ["N", 0.6191, 0.6193, 0.8587], ["Al", 0.8709, 0.0569, 0.6347], ["Si", 0.218, 0.1681, 0.867], ["O", 0.412, 0.8386, 0.5447], ["N", 0.0875, 0.6451, 0.7651], ["O", 0.6857, 0.6723, 0.7221], ["N", 0.5106, 0.0365, 0.5936], ["N", 0.1093, 0.4385, 0.8202], ["N", 0.538, 0.3275, 0.6247], ["Si", 0.3891, 0.4504, 0.919], ["Al", 0.2508, 0.1501, 0.6734], ["Si", 0.6142, 0.5652, 0.7438], ["Al", 0.0546, 0.9059, 0.5886], ["Al", 0.2907, 0.9239, 0.8778], ["Al", 0.1019, 0.6519, 0.9347], ["O", 0.5364, 0.7792, 0.6197], ["N", 0.0048, 0.8454, 0.819], ["O", 0.4297, 0.7382, 0.7014], ["Al", 0.6234, 0.4345, 0.5086], ["O", 0.7429, 0.7521, 0.6509], ["Al", 0.9612, 0.6667, 0.8785], ["N", 0.742, 0.8219, 0.4931], ["Al", 0.2297, 0.157, 0.7555], ["N", 0.0232, 0.4112, 0.6447], ["N", 0.9013, 0.0704, 0.7724], ["O", 0.425, 0.9234, 0.9766], ["N", 0.0038, 0.9022, 0.7272], ["O", 0.497, 0.2706, 0.8136], ["O", 0.9301, 0.4123, 0.7826], ["Si", 0.1464, 0.9338, 0.7221], ["Al", 0.2992, 0.687, 0.7125], ["Al", 0.9417, 0.4557, 0.8383], ["Al", 0.0292, 0.7387, 0.7211], ["N", 0.0275, 0.2673, 0.958], ["Al", 0.5835, 0.6446, 0.9125], ["O", 0.8047, 0.4244, 0.865], ["O", 0.7542, 0.8982, 0.723], ["Al", 0.2602, 0.3636, 0.5861], ["N", 0.3686, 0.0957, 0.7741], ["Al", 0.6269, 0.4311, 0.6581], ["O", 0.301, 0.5436, 0.6964], ["Al", 0.8116, 0.2315, 0.6939], ["O", 0.652, 0.3814, 0.9316], ["Al", 0.3757, 0.5346, 0.6451], ["O", 0.291, 0.8397, 0.4806], ["Al", 0.755, 0.7787, 0.7534], ["O", 0.1043, 0.4482, 0.7187], ["O", 0.1496, 0.1145, 0.9903], ["O", 0.2471, 0.4089, 0.4901], ["Si", 0.7535, 0.526, 0.5876], ["N", 0.1907, 0.7964, 0.7069], ["O", 0.3324, 0.6143, 0.5042], ["O", 0.0944, 0.7832, 0.9591], ["N", 0.8809, 0.8491, 0.9725], ["O", 0.2418, 0.2552, 0.7136], ["Si", 0.4051, 0.2716, 0.6284], ["Al", 0.1952, 0.6802, 0.5911], ["N", 0.6555, 0.192, 0.877], ["N", 0.3339, 0.2268, 0.5847], ["Al", 0.7723, 0.2772, 0.8604], ["O", 0.6207, 0.4593, 0.7123], ["N", 0.6989, 0.5253, 0.7847], ["Al", 0.2289, 0.8817, 0.6559], ["O", 0.5021, 0.6035, 0.7683], ["N", 0.7244, 0.6695, 0.5735], ["N", 0.4332, 0.328, 0.8923], ["Si", 0.4058, 0.3371, 0.8402], ["N", 0.3103, 0.3856, 0.6425], ["Si", 0.1335, 0.295, 0.8202], ["O", 0.1395, 0.728, 0.5419], ["N", 0.877, 0.434, 0.5768], ["Al", 0.743, 0.6806, 0.5167], ["Si", 0.3568, 0.4805, 0.5114], ["O", 0.0262, 0.4465, 0.8884], ["Si", 0.5075, 0.9048, 0.9341], ["O", 0.7544, 0.3189, 0.6565], ["Al", 0.0142, 0.4246, 0.9406], ["N", 0.6641, 0.5846, 0.4787], ["O", 0.9499, 0.6209, 0.9307], ["N", 0.3983, 0.157, 0.6598], ["N", 0.5391, 0.2457, 0.5375], ["N", 0.9001, 0.805, 0.8934], ["Al", 0.4321, 0.1417, 0.5543], ["O", 0.5099, 0.9319, 0.481], ["N", 0.1419, 0.8059, 0.6195], ["N", 0.7557, 0.9605, 0.617], ["N", 0.2339, 0.1688, 0.9181], ["N", 0.8956, 0.6066, 0.5126], ["Al", 0.8738, 0.9938, 0.7245], ["O", 0.272, 0.8535, 0.8288], ["N", 0.0542, 0.5942, 0.5934], ["O", 0.1294, 0.6653, 0.4631], ["N", 0.5524, 0.9682, 0.6762], ["O", 0.4701, 0.5544, 0.9255], ["O", 0.9672, 0.2483, 0.6994], ["N", 0.3468, 0.0514, 0.5181], ["Si", 0.3874, 0.9181, 0.5059], ["N", 0.7277, 0.6105, 0.9378], ["N", 0.0814, 0.1873, 0.8515], ["Al", 0.8726, 0.2444, 0.9443], ["Al", 0.1207, 0.3539, 0.5137], ["N", 0.7142, 0.2138, 0.5807], ["N", 0.8257, 0.0221, 0.858], ["N", 0.5447, 0.7691, 0.9436], ["O", 0.157, 0.2116, 0.4975], ["N", 0.1073, 0.0335, 0.5613], ["O", 0.8357, 0.2342, 0.816], ["Al", 0.7438, 0.6309, 0.8257], ["N", 0.1116, 0.3676, 0.568], ["Si", 0.1077, 0.1445, 0.9437], ["O", 0.6936, 0.0369, 0.5361], ["Al", 0.9889, 0.6791, 0.5507], ["O", 0.2676, 0.482, 0.8999], ["Al", 0.1368, 0.7989, 0.8476], ["O", 0.4183, 0.4703, 0.8303], ["Al", 0.797, 0.4345, 0.7535], ["Al", 0.668, 0.9554, 0.4938], ["Al", 0.0736, 0.494, 0.7688], ["O", 0.0047, 0.9972, 0.6282], ["N", 0.9368, 0.7956, 0.5846], ["Al", 0.1573, 0.5093, 0.8673], ["O", 0.885, 0.2354, 0.8927], ["Al", 0.9245, 0.2368, 0.7702], ["N", 0.8084, 0.0784, 0.6846], ["N", 0.3687, 0.9145, 0.6367], ["Al", 0.0647, 0.1216, 0.6026], ["N", 0.1204, 0.6615, 0.877], ["O", 0.6247, 0.979, 0.9288], ["Al", 0.5369, 0.5516, 0.8174], ["N", 0.9012, 0.6087, 0.8335], ["N", 0.7349, 0.5375, 0.6383], ["N", 0.4774, 0.4418, 0.4876], ["O", 0.5229, 0.5558, 0.646], ["Si", 0.0216, 0.4529, 0.5947], ["O", 0.8893, 0.722, 0.7506]]}, "structure_after_r2scan": {"lattice_angstrom": [[11.782, 0.0, 0.0], [0.0, 11.782, 0.0], [0.0, 0.0, 33.324]], "sites_fractional": [["Ga", 0.9538, 0.9858, 0.4538], ["In", 0.2413, 0.2632, 0.4444], ["Ga", 0.9832, 0.5704, 0.4659], ["In", 0.2282, 0.7518, 0.4214], ["Ga", 0.5267, 0.0353, 0.4371], ["In", 0.7371, 0.2447, 0.4396], ["Ga", 0.5193, 0.5303, 0.448], ["In", 0.7164, 0.7274, 0.4382], ["As", 0.1029, 0.3819, 0.3998], ["As", 0.3815, 0.1384, 0.4007], ["As", 0.0911, 0.8955, 0.3947], ["As", 0.3933, 0.6274, 0.3972], ["As", 0.6077, 0.3822, 0.3979], ["As", 0.8916, 0.137, 0.3989], ["As", 0.6107, 0.8786, 0.3929], ["As", 0.8861, 0.6273, 0.4009], ["Ga", 0.0067, 0.2547, 0.3535], ["In", 0.2507, 0.0036, 0.3544], ["Ga", 0.9973, 0.7498, 0.3532], ["In", 0.2477, 0.4923, 0.3557], ["Ga", 0.5025, 0.2569, 0.3534], ["In", 0.7586, 0.0061, 0.355], ["Ga", 0.5005, 0.7516, 0.3511], ["In", 0.7522, 0.4969, 0.3553], ["As", 0.1151, 0.125, 0.3093], ["As", 0.385, 0.375, 0.3093], ["As", 0.1151, 0.625, 0.3093], ["As", 0.385, 0.875, 0.3093], ["As", 0.6151, 0.125, 0.3093], ["As", 0.885, 0.375, 0.3093], ["As", 0.6151, 0.625, 0.3093], ["As", 0.885, 0.875, 0.3093], ["Ga", 0.0, 0.0, 0.2652], ["In", 0.25, 0.25, 0.2652], ["Ga", 0.0, 0.5, 0.2652], ["In", 0.25, 0.75, 0.2652], ["Ga", 0.5, 0.0, 0.2652], ["In", 0.75, 0.25, 0.2652], ["Ga", 0.5, 0.5, 0.2652], ["In", 0.75, 0.75, 0.2652], ["As", 0.1151, 0.375, 0.221], ["As", 0.385, 0.125, 0.221], ["As", 0.1151, 0.875, 0.221], ["As", 0.385, 0.625, 0.221], ["As", 0.6151, 0.375, 0.221], ["As", 0.885, 0.125, 0.221], ["As", 0.6151, 0.875, 0.221], ["As", 0.885, 0.625, 0.221], ["Ga", 0.0, 0.25, 0.1768], ["In", 0.25, 0.0, 0.1768], ["Ga", 0.0, 0.75, 0.1768], ["In", 0.25, 0.5, 0.1768], ["Ga", 0.5, 0.25, 0.1768], ["In", 0.75, 0.0, 0.1768], ["Ga", 0.5, 0.75, 0.1768], ["In", 0.75, 0.5, 0.1768], ["As", 0.1151, 0.125, 0.1326], ["As", 0.385, 0.375, 0.1326], ["As", 0.1151, 0.625, 0.1326], ["As", 0.385, 0.875, 0.1326], ["As", 0.6151, 0.125, 0.1326], ["As", 0.885, 0.375, 0.1326], ["As", 0.6151, 0.625, 0.1326], ["As", 0.885, 0.875, 0.1326], ["Ga", 0.0006, 0.0006, 0.0907], ["In", 0.2583, 0.2415, 0.0916], ["Ga", 0.9978, 0.5005, 0.0905], ["In", 0.2546, 0.7428, 0.0887], ["Ga", 0.5072, 0.9983, 0.0881], ["In", 0.7494, 0.2487, 0.0868], ["Ga", 0.4975, 0.5035, 0.0868], ["In", 0.751, 0.749, 0.0869], ["As", 0.1184, 0.3697, 0.0522], ["As", 0.3996, 0.136, 0.0454], ["As", 0.1211, 0.878, 0.0485], ["As", 0.3778, 0.6215, 0.038], ["As", 0.6134, 0.382, 0.0398], ["As", 0.8795, 0.1098, 0.0447], ["As", 0.6181, 0.8766, 0.0417], ["As", 0.8906, 0.6195, 0.0426], ["Ga", 0.0322, 0.219, 0.0145], ["In", 0.2745, 0.9917, 0.0082], ["Ga", 0.9855, 0.7787, 0.0062], ["In", 0.2437, 0.4708, 0.0006], ["Ga", 0.4729, 0.286, 0.9965], ["In", 0.7671, 0.9738, 0.9917], ["Ga", 0.4879, 0.7632, 0.9975], ["In", 0.7408, 0.5146, 0.9957], ["O", 0.7625, 0.1104, 0.9506], ["O", 0.4794, 0.1836, 0.9521], ["Al", 0.7856, 0.6153, 0.6813], ["Al", 0.2681, 0.9683, 0.8006], ["O", 0.6198, 0.0635, 0.7907], ["N", 0.7405, 0.3233, 0.4985], ["O", 0.8388, 0.4874, 0.7118], ["N", 0.1789, 0.999, 0.6868], ["Al", 0.4384, 0.8638, 0.5921], ["Al", 0.6076, 0.6447, 0.6274], ["Al", 0.9486, 0.6852, 0.7943], ["N", 0.9999, 0.0354, 0.9241], ["N", 0.2511, 0.2591, 0.8364], ["Al", 0.4875, 0.122, 0.7898], ["Al", 0.3422, 0.2276, 0.9337], ["O", 0.7399, 0.7707, 0.8096], ["Al", 0.1868, 0.0816, 0.5266], ["Si", 0.5824, 0.3014, 0.5795], ["Al", 0.8019, 0.2852, 0.606], ["Al", 0.7368, 0.453, 0.9147], ["Al", 0.8594, 0.4228, 0.5181], ["Al", 0.6837, 0.943, 0.6747], ["N", 0.6344, 0.4336, 0.5646], ["N", 0.9496, 0.6445, 0.6764], ["O", 0.843, 0.3897, 0.9519], ["O", 0.1203, 0.1883, 0.6406], ["O", 0.1032, 0.5087, 0.962], ["Al", 0.9949, 0.7017, 0.6289], ["Al", 0.9949, 0.9469, 0.782], ["Al", 0.8394, 0.8546, 0.8462], ["O", 0.2594, 0.0347, 0.8512], ["Si", 0.4401, 0.0192, 0.6443], ["Al", 0.6486, 0.0453, 0.5875], ["Al", 0.7726, 0.7934, 0.6025], ["Al", 0.5548, 0.2541, 0.9105], ["Al", 0.698, 0.0546, 0.9011], ["O", 0.7802, 0.2693, 0.7425], ["N", 0.6514, 0.0949, 0.4657], ["O", 0.3324, 0.4434, 0.5591], ["Al", 0.996, 0.8766, 0.9258], ["N", 0.917, 0.1866, 0.6174], ["N", 0.1414, 0.991, 0.7694], ["Al", 0.2171, 0.6974, 0.5017], ["O", 0.9914, 0.4092, 0.4907], ["N", 0.3477, 0.3616, 0.9657], ["Al", 0.8181, 0.7163, 0.9391], ["Al", 0.2156, 0.3886, 0.6946], ["O", 0.2934, 0.6179, 0.6168], ["O", 0.1291, 0.8695, 0.8921], ["Al", 0.4587, 0.8199, 0.6687], ["Si", 0.9995, 0.2561, 0.6533], ["Al", 0.6643, 0.1773, 0.5193], ["O", 0.0759, 0.2277, 0.7757], ["O", 0.3965, 0.9064, 0.8993], ["Al", 0.756, 0.0763, 0.8094], ["Al", 0.9736, 0.489, 0.6876], ["Al", 0.9393, 0.096, 0.8765], ["N", 0.598, 0.6032, 0.8586], ["Al", 0.8534, 0.0417, 0.635], ["Si", 0.199, 0.1512, 0.867], ["O", 0.4022, 0.8253, 0.5444], ["N", 0.0676, 0.6298, 0.7656], ["O", 0.6656, 0.6562, 0.7223], ["N", 0.4925, 0.0216, 0.5939], ["N", 0.0897, 0.4221, 0.8208], ["N", 0.523, 0.3148, 0.626], ["Si", 0.3713, 0.4348, 0.9182], ["Al", 0.2291, 0.1356, 0.6741], ["Si", 0.5958, 0.5486, 0.7444], ["Al", 0.0384, 0.8905, 0.5891], ["Al", 0.2672, 0.9063, 0.8781], ["Al", 0.0843, 0.6376, 0.9349], ["O", 0.5179, 0.7635, 0.621], ["N", 0.9824, 0.8283, 0.8191], ["O", 0.4079, 0.7262, 0.7026], ["Al", 0.6171, 0.4308, 0.5087], ["O", 0.7266, 0.7386, 0.6516], ["Al", 0.941, 0.65, 0.8794], ["N", 0.7297, 0.812, 0.4932], ["Al", 0.2102, 0.1386, 0.7563], ["N", 0.0076, 0.3968, 0.6446], ["N", 0.8804, 0.0545, 0.7733], ["O", 0.4141, 0.9102, 0.9778], ["N", 0.9825, 0.8869, 0.7277], ["O", 0.4758, 0.2525, 0.8129], ["O", 0.91, 0.397, 0.7836], ["Si", 0.1249, 0.9191, 0.723], ["Al", 0.2785, 0.673, 0.7147], ["Al", 0.9213, 0.4397, 0.8393], ["Al", 0.0101, 0.7233, 0.7217], ["N", 0.0118, 0.2552, 0.9579], ["Al", 0.565, 0.6293, 0.9125], ["O", 0.7848, 0.4088, 0.866], ["O", 0.7335, 0.8831, 0.7235], ["Al", 0.2444, 0.3554, 0.5875], ["N", 0.3494, 0.0749, 0.7737], ["Al", 0.6118, 0.4171, 0.6594], ["O", 0.2826, 0.5295, 0.6981], ["Al", 0.7973, 0.2168, 0.6938], ["O", 0.6314, 0.3637, 0.9314], ["Al", 0.3585, 0.5227, 0.6479], ["O", 0.2794, 0.8268, 0.4812], ["Al", 0.7351, 0.7633, 0.754], ["O", 0.0853, 0.4319, 0.7197], ["O", 0.1366, 0.1053, 0.9908], ["O", 0.2388, 0.393, 0.4908], ["Si", 0.7364, 0.5143, 0.5884], ["N", 0.1706, 0.7819, 0.7079], ["O", 0.3229, 0.5997, 0.5035], ["O", 0.0806, 0.7688, 0.9592], ["N", 0.8701, 0.8368, 0.9724], ["O", 0.2237, 0.2398, 0.7144], ["Si", 0.3903, 0.2623, 0.63], ["Al", 0.1785, 0.6671, 0.5926], ["N", 0.6363, 0.1752, 0.8761], ["N", 0.3237, 0.2196, 0.5848], ["Al", 0.7533, 0.262, 0.8613], ["O", 0.6041, 0.441, 0.7134], ["N", 0.6795, 0.5094, 0.7851], ["Al", 0.2107, 0.8662, 0.6575], ["O", 0.4815, 0.5858, 0.7679], ["N", 0.7109, 0.6567, 0.574], ["N", 0.414, 0.3117, 0.8917], ["Si", 0.3856, 0.32, 0.8397], ["N", 0.2938, 0.3726, 0.644], ["Si", 0.1129, 0.2784, 0.8205], ["O", 0.1283, 0.7123, 0.5425], ["N", 0.8608, 0.4217, 0.5771], ["Al", 0.7324, 0.6707, 0.5176], ["Si", 0.3469, 0.4668, 0.512], ["O", 0.006, 0.4323, 0.8889], ["Si", 0.4892, 0.889, 0.9339], ["O", 0.7399, 0.3044, 0.656], ["Al", 0.9959, 0.4125, 0.9413], ["N", 0.6508, 0.5763, 0.4793], ["O", 0.9327, 0.6067, 0.9321], ["N", 0.3756, 0.1422, 0.658], ["N", 0.522, 0.2298, 0.5393], ["N", 0.8796, 0.7884, 0.894], ["Al", 0.4158, 0.1229, 0.5561], ["O", 0.4976, 0.9237, 0.4807], ["N", 0.1245, 0.7918, 0.6205], ["N", 0.7372, 0.9465, 0.6173], ["N", 0.2162, 0.1534, 0.918], ["N", 0.8838, 0.5947, 0.5125], ["Al", 0.8529, 0.9789, 0.7254], ["O", 0.2503, 0.8358, 0.8292], ["N", 0.0384, 0.5812, 0.594], ["O", 0.1201, 0.6538, 0.4633], ["N", 0.5332, 0.9556, 0.6763], ["O", 0.4515, 0.5392, 0.9252], ["O", 0.9516, 0.2305, 0.6975], ["N", 0.3311, 0.0384, 0.5184], ["Si", 0.3758, 0.9061, 0.5061], ["N", 0.7104, 0.5951, 0.9385], ["N", 0.0618, 0.1702, 0.8519], ["Al", 0.8566, 0.2282, 0.945], ["Al", 0.1095, 0.341, 0.5137], ["N", 0.695, 0.201, 0.58], ["N", 0.8076, 0.0062, 0.8587], ["N", 0.5299, 0.7543, 0.9438], ["O", 0.1418, 0.1975, 0.4966], ["N", 0.0917, 0.0174, 0.5607], ["O", 0.8149, 0.2188, 0.8168], ["Al", 0.7235, 0.6145, 0.8263], ["N", 0.0978, 0.3573, 0.5679], ["Si", 0.0906, 0.1311, 0.9442], ["O", 0.6755, 0.025, 0.5366], ["Al", 0.9756, 0.6661, 0.5512], ["O", 0.2489, 0.4655, 0.8997], ["Al", 0.1145, 0.7823, 0.8476], ["O", 0.3979, 0.4529, 0.8291], ["Al", 0.7784, 0.418, 0.7541], ["Al", 0.6549, 0.9457, 0.4938], ["Al", 0.0526, 0.4782, 0.7698], ["O", 0.9867, 0.9828, 0.6277], ["N", 0.9206, 0.7819, 0.5847], ["Al", 0.1373, 0.4937, 0.8677], ["O", 0.8657, 0.2189, 0.8934], ["Al", 0.905, 0.2195, 0.7721], ["N", 0.7901, 0.0632, 0.6847], ["N", 0.35, 0.8999, 0.6367], ["Al", 0.0463, 0.1048, 0.6019], ["N", 0.1003, 0.6459, 0.8773], ["O", 0.6034, 0.9635, 0.9262], ["Al", 0.5166, 0.5354, 0.8174], ["N", 0.8809, 0.5928, 0.8341], ["N", 0.7171, 0.5246, 0.639], ["N", 0.4698, 0.4294, 0.4887], ["O", 0.506, 0.5418, 0.6483], ["Si", 0.0059, 0.4405, 0.5951], ["O", 0.8685, 0.705, 0.7504]]}, "definitions": "The barrier for holes is the channel's valence edge less the insulator's, and that for electrons is the insulator's conduction edge less the channel's. By our own rule, the glass's valence edge passes over one filled level for every 20 anions, which in oxides usually puts it 0.2 to 0.7 eV under the highest, and with nitrogen can put it further. Its conduction edge passes over up to as many empty levels that are spread over fewer than ten atoms.", "run_times": ["r²SCAN and HSE06 on the channel's crystal in our DFT code (8 atoms): 279 s on 16 vCPUs (AMD EPYC).", "melt, quench and vibrations of the glass with PET-MAD, 6 runs (137 atoms): 1,323 to 1,389 s each on 4 vCPUs (Intel Xeon).", "r²SCAN relaxation of the glass in our DFT code, 6 runs (137 atoms): 91 to 356 s each on 16 vCPUs (AMD EPYC, Intel Xeon).", "levels of the glass in our DFT code, once with HSE06 and twice with dielectric-dependent PBE0, 6 runs (137 atoms): 165 to 398 s each on 16 vCPUs (AMD EPYC, Intel Xeon).", "melt and quench of the insulator on the channel with PET-MAD, 10 runs (280 atoms): 693 to 2,501 s each on 16 vCPUs (AMD EPYC, Intel Xeon).", "r²SCAN relaxation of the stack in our DFT code, 10 runs (280 atoms): 294 to 865 s each on 16 vCPUs (AMD EPYC, Intel Xeon)."]}